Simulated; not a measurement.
{"series": "AlN with n Sc on cation sites, in a cell of 48 formula units, as a film at +2% strain", "what_changes": "the number n", "about": "These values are gathered from the members' own records, and the series may have further members that aren't given here. A pair of members is compared in the methods that have both. The methods disagree on it if two put it in opposite orders, each by more than any stated margin, and it's otherwise too close to tell if one is within that margin. Signs are counted likewise. A percentage is null where the mean size is within the margin. Agreement between methods doesn't show that they're right.", "quantities": [{"quantity": "the wurtzite phase's gap, in eV", "methods_and_checks": ["DFT, from structures that the learned potential PET-MAD proposed. Each semilocal functional has its own relaxations, and any other method is a single point on those of r²SCAN+rVV10. A film is a bulk cell, strained from its own composition's stress-free wurtzite phase. The gap counts a defect's level. The nearest checks against measurements follow. The HSE06 gap, against AlScN, AlBN, AlYN and ZnMgO films: 12% off on 13 values (mark 10%); the changes are 39% off; 7 of 8 go the right way. This missed our marks."], "members": [{"member": "n = 0 (Al48N48)", "r²SCAN+rVV10": 4.47, "r²SCAN": 4.48, "PBEsol": 3.7, "LDA": 4.0, "HSE06": 5.2, "G₀W₀@r²SCAN": 5.96}, {"member": "n = 4 (Al44Sc4N48)", "r²SCAN+rVV10": 4.31, "r²SCAN": 4.33, "PBEsol": 3.61, "LDA": 3.78, "HSE06": 5.06}, {"member": "n = 8 (Al40Sc8N48)", "r²SCAN+rVV10": 3.85, "r²SCAN": 3.88, "PBEsol": 3.33, "LDA": 3.3, "HSE06": 4.76}, {"member": "n = 12 (Al36Sc12N48)", "r²SCAN+rVV10": 3.48, "r²SCAN": 3.53, "PBEsol": 2.97, "LDA": 2.91, "HSE06": 4.36}, {"member": "n = 16 (Al32Sc16N48)", "r²SCAN+rVV10": 3.17, "r²SCAN": 3.24, "PBEsol": 2.63, "LDA": 2.52, "HSE06": 4.03}, {"member": "n = 20 (Al28Sc20N48)", "r²SCAN+rVV10": 2.82, "r²SCAN": 2.96, "PBEsol": 2.14, "LDA": 1.88, "HSE06": 3.66}, {"member": "n = 24 (Al24Sc24N48)", "note": "The wurtzite phase isn't kept in PBEsol and LDA.", "r²SCAN+rVV10": 1.9, "r²SCAN": 2.13, "HSE06": 2.7}], "agreement": {"margin": 0.03, "all methods": {"on_each_member's_sign": {"agree": 7, "disagree": 0}, "on_each_pair's_order": {"agree": 21, "disagree": 0}}, "r²SCAN against r²SCAN+rVV10": {"on_each_member's_sign": {"agree": 7, "disagree": 0}, "on_each_pair's_order": {"agree": 21, "disagree": 0}, "mean_difference": 0.0786, "mean_absolute_difference_as_percent_of_the_mean_size": 2.3, "mean_absolute_difference_in_changes_between_members_as_percent_of_their_mean_size": 8.3}, "HSE06 against r²SCAN+rVV10": {"on_each_member's_sign": {"agree": 7, "disagree": 0}, "on_each_pair's_order": {"agree": 21, "disagree": 0}, "mean_difference": 0.824, "mean_absolute_difference_as_percent_of_the_mean_size": 24.0, "mean_absolute_difference_in_changes_between_members_as_percent_of_their_mean_size": 7.6}, "PBEsol against r²SCAN+rVV10": {"on_each_member's_sign": {"agree": 6, "disagree": 0}, "on_each_pair's_order": {"agree": 15, "disagree": 0}, "mean_difference": -0.62, "mean_absolute_difference_as_percent_of_the_mean_size": 16.8, "mean_absolute_difference_in_changes_between_members_as_percent_of_their_mean_size": 16.4}, "LDA against r²SCAN+rVV10": {"on_each_member's_sign": {"agree": 6, "disagree": 0}, "on_each_pair's_order": {"agree": 15, "disagree": 0}, "mean_difference": -0.618, "mean_absolute_difference_as_percent_of_the_mean_size": 16.8, "mean_absolute_difference_in_changes_between_members_as_percent_of_their_mean_size": 22.7}}}, {"quantity": "the barrier to uniform reversal by the layered hexagonal structure, in meV per formula unit", "methods_and_checks": ["DFT, from structures that the learned potential PET-MAD proposed. Each semilocal functional has its own relaxations, and any other method is a single point on those of r²SCAN+rVV10. A film is a bulk cell, strained from its own composition's stress-free wurtzite phase. A barrier is its top over the starting state, so it leaves out the larger climb from any lower structure on the way. Barriers have no measured values. The nearest checks against measurements follow, for r²SCAN+rVV10. The steepest slope of a uniform reversal's energy against its polarisation, in stress-free cells, against alloy films' coercive fields: 4.0 times as large on 9 values (mark 50%). This missed our marks. In clamped AlScN it's 6 times. Films switch by nuclei and moving walls. That slope's relative changes, against those of coercive fields: the changes are 39% off; 12 of 14 go the right way. This met our marks."], "members": [{"member": "n = 0 (Al48N48)", "r²SCAN+rVV10": 282.4, "r²SCAN": 290.3, "PBEsol": 250.1, "LDA": 252.0, "HSE06": 280.7, "RPA@r²SCAN": 287.3}, {"member": "n = 4 (Al44Sc4N48)", "r²SCAN+rVV10": 234.2, "r²SCAN": 242.5, "PBEsol": 199.0, "LDA": 197.6, "HSE06": 232.9}, {"member": "n = 8 (Al40Sc8N48)", "r²SCAN+rVV10": 194.4, "r²SCAN": 203.3, "PBEsol": 157.7, "LDA": 153.2, "HSE06": 193.2}, {"member": "n = 12 (Al36Sc12N48)", "r²SCAN+rVV10": 155.3, "r²SCAN": 165.6, "PBEsol": 118.8, "LDA": 111.6, "HSE06": 154.7}, {"member": "n = 16 (Al32Sc16N48)", "r²SCAN+rVV10": 112.3, "r²SCAN": 124.1, "PBEsol": 76.2, "LDA": 66.2, "HSE06": 112.1}, {"member": "n = 20 (Al28Sc20N48)", "r²SCAN+rVV10": 66.8, "r²SCAN": 81.7, "PBEsol": 31.6, "LDA": 16.7, "HSE06": 66.9}, {"member": "n = 24 (Al24Sc24N48)", "note": "The wurtzite phase isn't kept in PBEsol and LDA.", "r²SCAN+rVV10": 14.2, "r²SCAN": 28.5, "HSE06": 14.6}], "agreement": {"margin": 2.0, "all methods": {"on_each_member's_sign": {"agree": 7, "disagree": 0}, "on_each_pair's_order": {"agree": 21, "disagree": 0}}, "r²SCAN against r²SCAN+rVV10": {"on_each_member's_sign": {"agree": 7, "disagree": 0}, "on_each_pair's_order": {"agree": 21, "disagree": 0}, "mean_difference": 10.9, "mean_absolute_difference_as_percent_of_the_mean_size": 7.2, "mean_absolute_difference_in_changes_between_members_as_percent_of_their_mean_size": 2.9}, "HSE06 against r²SCAN+rVV10": {"on_each_member's_sign": {"agree": 7, "disagree": 0}, "on_each_pair's_order": {"agree": 21, "disagree": 0}, "mean_difference": -0.643, "mean_absolute_difference_as_percent_of_the_mean_size": 0.5, "mean_absolute_difference_in_changes_between_members_as_percent_of_their_mean_size": 0.8}, "PBEsol against r²SCAN+rVV10": {"on_each_member's_sign": {"agree": 6, "disagree": 0}, "on_each_pair's_order": {"agree": 15, "disagree": 0}, "mean_difference": -35.3, "mean_absolute_difference_as_percent_of_the_mean_size": 20.3, "mean_absolute_difference_in_changes_between_members_as_percent_of_their_mean_size": 1.8}, "LDA against r²SCAN+rVV10": {"on_each_member's_sign": {"agree": 6, "disagree": 0}, "on_each_pair's_order": {"agree": 15, "disagree": 0}, "mean_difference": -41.4, "mean_absolute_difference_as_percent_of_the_mean_size": 23.7, "mean_absolute_difference_in_changes_between_members_as_percent_of_their_mean_size": 8.7}}}, {"quantity": "the barrier on the lowest free path found, in meV per formula unit", "methods_and_checks": ["DFT, from structures that the learned potential PET-MAD proposed. Each semilocal functional has its own relaxations, and any other method is a single point on those of r²SCAN+rVV10. A film is a bulk cell, strained from its own composition's stress-free wurtzite phase. A barrier is its top over the starting state, so it leaves out the larger climb from any lower structure on the way. On a free path the rows of atoms needn't reverse in step, so its barrier depends on the cell's size. The main method is r²SCAN+rVV10. The other methods have only the saddle that is highest in the main one. Barriers have no measured values. The nearest checks against measurements follow, for r²SCAN+rVV10. The steepest slope of a uniform reversal's energy against its polarisation, in stress-free cells, against alloy films' coercive fields: 4.0 times as large on 9 values (mark 50%). This missed our marks. In clamped AlScN it's 6 times. Films switch by nuclei and moving walls. That slope's relative changes, against those of coercive fields: the changes are 39% off; 12 of 14 go the right way. This met our marks."], "members": [{"member": "n = 0 (Al48N48)", "r²SCAN+rVV10": 86.8, "r²SCAN": 83.9, "PBEsol": 84.0, "LDA": 87.0, "HSE06": 84.4}, {"member": "n = 4 (Al44Sc4N48)", "r²SCAN+rVV10": 75.4, "r²SCAN": 72.8, "PBEsol": 72.5, "LDA": 75.0, "HSE06": 72.9}, {"member": "n = 8 (Al40Sc8N48)", "r²SCAN+rVV10": 67.6, "r²SCAN": 65.8, "PBEsol": 64.0, "LDA": 65.7, "HSE06": 65.5}, {"member": "n = 12 (Al36Sc12N48)", "r²SCAN+rVV10": 64.4, "r²SCAN": 63.3, "PBEsol": 60.0, "LDA": 61.0, "HSE06": 62.5}, {"member": "n = 16 (Al32Sc16N48)", "r²SCAN+rVV10": 53.6, "r²SCAN": 52.6, "PBEsol": 48.8, "LDA": 48.2, "HSE06": 50.8}, {"member": "n = 20 (Al28Sc20N48)", "r²SCAN+rVV10": 33.8, "r²SCAN": 36.1, "PBEsol": 23.9, "LDA": 15.2, "HSE06": 32.5}, {"member": "n = 24 (Al24Sc24N48)", "note": "The wurtzite phase isn't kept in PBEsol and LDA.", "r²SCAN+rVV10": 10.3, "r²SCAN": 17.7, "HSE06": 10.4}], "agreement": {"margin": 2.0, "all methods": {"on_each_member's_sign": {"agree": 7, "disagree": 0}, "on_each_pair's_order": {"agree": 21, "disagree": 0}}, "r²SCAN against r²SCAN+rVV10": {"on_each_member's_sign": {"agree": 7, "disagree": 0}, "on_each_pair's_order": {"agree": 21, "disagree": 0}, "mean_difference": 0.0429, "mean_absolute_difference_as_percent_of_the_mean_size": 4.9, "mean_absolute_difference_in_changes_between_members_as_percent_of_their_mean_size": 12.7}, "HSE06 against r²SCAN+rVV10": {"on_each_member's_sign": {"agree": 7, "disagree": 0}, "on_each_pair's_order": {"agree": 21, "disagree": 0}, "mean_difference": -1.84, "mean_absolute_difference_as_percent_of_the_mean_size": 3.3, "mean_absolute_difference_in_changes_between_members_as_percent_of_their_mean_size": 3.6}, "PBEsol against r²SCAN+rVV10": {"on_each_member's_sign": {"agree": 6, "disagree": 0}, "on_each_pair's_order": {"agree": 15, "disagree": 0}, "mean_difference": -4.73, "mean_absolute_difference_as_percent_of_the_mean_size": 7.4, "mean_absolute_difference_in_changes_between_members_as_percent_of_their_mean_size": 12.6}, "LDA against r²SCAN+rVV10": {"on_each_member's_sign": {"agree": 6, "disagree": 0}, "on_each_pair's_order": {"agree": 15, "disagree": 0}, "mean_difference": -4.92, "mean_absolute_difference_as_percent_of_the_mean_size": 7.8, "mean_absolute_difference_in_changes_between_members_as_percent_of_their_mean_size": 33.1}}}, {"quantity": "the polarisation that reverses by the layered hexagonal structure, in μC/cm²", "methods_and_checks": ["DFT, from structures that the learned potential PET-MAD proposed. Each semilocal functional has its own relaxations, and any other method is a single point on those of r²SCAN+rVV10. A film is a bulk cell, strained from its own composition's stress-free wurtzite phase. The nearest checks against measurements follow, for r²SCAN+rVV10. The polarisation, against the remanent one of AlScN, AlBN, AlYN, AlGdN, GaScN and ZnMgO films: 7% off on 15 values (mark 10%); the changes are 37% off; 6 of 6 go the right way. This met our marks."], "members": [{"member": "n = 0 (Al48N48)", "r²SCAN+rVV10": 125.6, "r²SCAN": 125.4, "PBEsol": 124.0, "LDA": 126.0}, {"member": "n = 4 (Al44Sc4N48)", "r²SCAN+rVV10": 119.1, "r²SCAN": 119.2, "PBEsol": 117.3, "LDA": 118.9}, {"member": "n = 8 (Al40Sc8N48)", "r²SCAN+rVV10": 111.9, "r²SCAN": 112.4, "PBEsol": 110.0, "LDA": 111.0}, {"member": "n = 12 (Al36Sc12N48)", "r²SCAN+rVV10": 103.9, "r²SCAN": 104.8, "PBEsol": 101.3, "LDA": 101.5}, {"member": "n = 16 (Al32Sc16N48)", "r²SCAN+rVV10": 95.1, "r²SCAN": 96.8, "PBEsol": 91.0, "LDA": 89.6}, {"member": "n = 20 (Al28Sc20N48)", "r²SCAN+rVV10": 82.7, "r²SCAN": 86.2, "PBEsol": 73.8, "LDA": 66.6}, {"member": "n = 24 (Al24Sc24N48)", "note": "The wurtzite phase isn't kept in PBEsol and LDA.", "r²SCAN+rVV10": 51.7, "r²SCAN": 60.6}], "agreement": {"margin": 0.3, "all methods": {"on_each_member's_sign": {"agree": 7, "disagree": 0}, "on_each_pair's_order": {"agree": 21, "disagree": 0}}, "r²SCAN against r²SCAN+rVV10": {"on_each_member's_sign": {"agree": 7, "disagree": 0}, "on_each_pair's_order": {"agree": 21, "disagree": 0}, "mean_difference": 2.2, "mean_absolute_difference_as_percent_of_the_mean_size": 2.3, "mean_absolute_difference_in_changes_between_members_as_percent_of_their_mean_size": 11.3}, "PBEsol against r²SCAN+rVV10": {"on_each_member's_sign": {"agree": 6, "disagree": 0}, "on_each_pair's_order": {"agree": 15, "disagree": 0}, "mean_difference": -3.48, "mean_absolute_difference_as_percent_of_the_mean_size": 3.3, "mean_absolute_difference_in_changes_between_members_as_percent_of_their_mean_size": 15.0}, "LDA against r²SCAN+rVV10": {"on_each_member's_sign": {"agree": 6, "disagree": 0}, "on_each_pair's_order": {"agree": 15, "disagree": 0}, "mean_difference": -4.12, "mean_absolute_difference_as_percent_of_the_mean_size": 4.0, "mean_absolute_difference_in_changes_between_members_as_percent_of_their_mean_size": 33.9}}}]}